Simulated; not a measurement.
{"property": "capture of carriers at a defect's level", "host": "monoclinic ZrO₂", "formula": "ZrO2", "space_group": "P2_1/c", "defect": "Ti on a site of Zr", "symbol": "Ti_Zr", "level": "(0/-1)", "series": ["Capture at the levels of Ti_Zr in monoclinic ZrO₂", "Capture at the (0/-1) level of Ti_Zr in monoclinic ZrO₂, alone and with a neighbouring defect", "Capture at the (0/-1) level of defects on a site of Zr in monoclinic ZrO₂", "Capture at the (0/-1) level of Ti on a cation's site, in several hosts"], "method": "Every value is calculated by DFT, and not measured, in our plane-wave PAW DFT code. Each is under its method's name: the screened hybrid HSE06; DD-r²SCAN, which is r²SCAN with a share of 1/ε∞ = 0.206 of unscreened exact exchange; the middle-range hybrid HISS; or plain r²SCAN, whose gap is too narrow. The cell has 144 sites, on r²SCAN's lattice, with one mean-value k-point and smooth cutoffs centred on 510 eV (HSE06 and HISS) and 540 eV (DD-r²SCAN and r²SCAN). Each charge's start came from a search of many sites, shapes and spins in r²SCAN and HSE06, on an earlier build. HSE06 relaxed those starts. To find two states that a downhill path joins, one charge's structure is then given the other charge and relaxed. Each method relaxed both states at those spins, and followed each along the line through the minima, with closed shells kept unpolarised. Lower electronic states were searched for at both minima's structures, and not at the other points. The points take a looser SCF tolerance than the default, which moved a test's energy by under 0.2 meV. Where the carrier leaves its orbital on the defect, the difference of the two curves is extended as a straight line. Levels have Kumagai and Oba's correction (Phys. Rev. B 89, 195205), and count from that method's own band edges. The ions beyond the cell are added, as a second vibration that a point charge displaces, to the relaxation energies, Huang–Rhys factors, light, barriers and cross-sections. Cross-sections follow Alkauskas, Yan and Van de Walle (Phys. Rev. B 90, 075202), on each method's anharmonic curves. All take HSE06's electron–phonon coupling with the bands within 26 meV of the edge, uncorrected for the cell's charge, and a point charge's Sommerfeld factor at HSE06's harmonic mean mass. That analysis is by our own code. There is no spin–orbit coupling, dispersion term, vibrational entropy or narrowing of the gap by vibrations.", "lab_check": {"result": "This kind missed most of the marks that were set before it was compared with measurements. Only its levels passed. The figures are HSE06's, mostly for Si, Ge and GaN, and no gate oxide or silicon nitride was checked.", "levels": "Passed in HSE06 and DD-r²SCAN, and missed in the other two. 55 of 57 were found, and missed by 0.13 eV on average (10% of the gap), and by up to 0.67. DD-r²SCAN's missed by 0.13, HISS's by 0.18 and r²SCAN's by 0.28. Differences within a host missed by 0.14 eV, which is 90% of their mean size, though those over 0.2 eV had the right sign in 93% of pairs. The only three in oxides (Ga₂O₃ and ZnO) were all about 0.4 eV too shallow (34 to 71% of their depth). HSE06's gaps of GaN and AlN are 8% too narrow, and the other hybrids' 5 to 16% too wide. Oxides' gaps may be further off.", "relaxation_energies": "Missed. 20 were too large by 0.17 eV on average (53% of the measured mean), as an offset and not a factor, and the other hybrids' were larger still. In GaN about 0.07 eV of that comes from how the measured ones are defined. Changes within a host were good to 28%, and those over 0.1 eV had the right sign in 96% of pairs. Ten phonon energies were 37% too low, largely as they leave out the ions beyond the cell.", "light": "Missed. All 16 energies were too low, by 0.45 eV on average (17%; DD-r²SCAN's missed by 12% and HISS's by 11%) and by up to 1.3 in ZnO, though changes over 0.2 eV within a host all had the right sign. Ten widths in GaN were within 11% on average, but their order was unreliable.", "cross_sections": "Missed badly. 30 of 44 got a value. The 16 that release under three times their relaxation energy were off by a median factor of 10, and by up to 10⁵. The other 14 were off by a median factor of about 6,000, and by up to 10¹⁰ or more, nearly all too low, as were all 7 at attractive centres.", "barriers": "Missed. The cross-sections' own had a value for only 11, which missed by 0.02 eV on average, or as much as their size. Of the 16 classical barriers on the curves, 8 were under 0.1 eV, and the rest were 0.12 to 2.3 eV. So a high barrier or a small cross-section here doesn't show that the real capture is slow."}, "known_error": "A random sample, of 69 levels of 25 defects, was repeated in HSE06 in a cell about twice as large, at one k-point. In gaps over 2 eV the levels moved by 0.3% of the gap on average, the relaxation energies by 1.5% of their mean and the barriers by 5% of theirs. In narrower gaps those were 1.3%, 7% and 27%, the last mostly in a few cases. Cross-sections typically moved under twofold, but at worst by over 10⁵ (in Ge). By the later, fuller set of those repeats, about one in nine distances between the minima, and one in seven Huang–Rhys factors, moved by 10% or more. Searching 26 crossings in all coordinates changed their barriers by about 20% of their mean, and lowered 5 by over 0.1 eV. In a small cell, VASP's HSE06 repeated 172 sums of the two relaxation energies to 0.3% of their mean in the wider gaps, and to 0.5% in the narrower. In one more it ended in another electronic state, and was 55% higher. A barrier that rests on an extended curve is rough. Searching 61 defects again, with three times the random moves, found a lower state at 7 of their 183 stable charges (4%).", "definitions": "Q is the mass-weighted distance along the straight line from the higher charge's minimum (x = 0) to the lower's (x = 1). A charge's relaxation energy is its energy at the other's structure above its own minimum. Its phonon energy is from the cell's curvature along Q about that minimum, and its Huang–Rhys factor counts the phonons in its relaxation. A barrier on the curves is the least classical energy at which the two states meet, with the carrier at its band's edge. Tunnelling or a crossing off the line can make a real activation energy far lower, and a repulsive centre's field adds to it. Marcus's is (released − λ)²/4λ, for the mean relaxation energy λ, where the two are within twofold. A capture is inverted if it releases more than the final charge's relaxation energy. Light's energies are vertical ones, between the level and that band's edge. They're given where they lie in the gap and both charges keep the carrier on the defect, and don't show that it glows. A width is at half height, for a Gaussian. It takes one vibration along the line for all those in the cell, and so is narrower than they would give wherever soft and stiff ones both take part. A cross-section is for direct capture by many phonons alone, into one final structure, and is the coefficient over √(3kT/m), with the density-of-states mass. It leaves out capture through excited or hydrogen-like states, other vibrations, Auger capture and light, so a real one can be far larger. The carrier is taken to be in its band, though many oxides trap holes by themselves. A host's atom between the sites, with an empty site beside it, has sometimes just swung aside by about 1 Å, with its bonds whole. A small v is a vacancy.", "notes_with_values_in_HSE06_unless_they_name_another_method": ["In this host HSE06 traps a hole with no defect, about 0.18 eV from its band's edge. So a defect binds one only by as much as its level is deeper than that."], "band_gap_eV": {"HSE06": 5.29, "DD-r²SCAN": 6.01, "HISS": 6.14, "r²SCAN": 4.15}, "level_above_valence_band_eV": {"HSE06": 3.73, "DD-r²SCAN": 4.01, "HISS": 3.89, "r²SCAN": 3.34}, "distance_between_the_minima_u½Å": {"HSE06": 1.56, "DD-r²SCAN": 1.55, "HISS": 1.57, "r²SCAN": 1.38}, "longest_move_of_an_atom_Å": {"HSE06": 0.14, "DD-r²SCAN": 0.14, "HISS": 0.15, "r²SCAN": 0.13}, "part_of_each_relaxation_energy_from_ions_beyond_the_cell_eV": 0.27, "states": [{"charge": 0, "net_spin_μB": 0, "structure_in_HSE06": "One Ti lies on a 7-fold site of Zr, with 7 O at 1.85 to 2.39 Å.", "relaxation_energy_eV": {"HSE06": 1.01, "DD-r²SCAN": 1.04, "HISS": 1.12, "r²SCAN": 0.87}, "phonon_energy_meV": {"HSE06": 54, "DD-r²SCAN": 55, "HISS": 57, "r²SCAN": 54}, "Huang_Rhys_factor": {"HSE06": 17.0, "DD-r²SCAN": 17.0, "HISS": 18.0, "r²SCAN": 14.0}}, {"charge": -1, "net_spin_μB": 1, "structure_in_HSE06": "One Ti lies on a 7-fold site of Zr, with 7 O at 2.01 to 2.37 Å.", "relaxation_is_a_rough_one_from_an_extended_curve_in": "r²SCAN", "relaxation_energy_eV": {"HSE06": 1.06, "DD-r²SCAN": 1.1, "HISS": 1.2, "r²SCAN": 0.82}, "phonon_energy_meV": {"HSE06": 51, "DD-r²SCAN": 52, "HISS": 54, "r²SCAN": 51}, "Huang_Rhys_factor": {"HSE06": 19.0, "DD-r²SCAN": 19.0, "HISS": 20.0, "r²SCAN": 14.0}}], "electron_capture": {"reaction": "Ti_Zr(0) + e⁻ → Ti_Zr(-1)", "centre": "neutral", "energy_released_eV": {"HSE06": 1.56, "DD-r²SCAN": 2.0, "HISS": 2.25, "r²SCAN": 0.82}, "barrier_rests_on_an_extended_curve_in": "r²SCAN", "barrier_on_the_curves_eV": {"HSE06": 0.06, "r²SCAN": 0.0}, "Marcus's_barrier_eV": {"HSE06": 0.07, "DD-r²SCAN": 0.21, "HISS": 0.25, "r²SCAN": 0.0}, "emitted_light_eV": {"HSE06": 0.5, "DD-r²SCAN": 0.91, "HISS": 1.05}, "its_width_at_0_K_eV": {"DD-r²SCAN": 0.62, "HISS": 0.66}, "absorbed_light_that_frees_the_carrier_eV": {"HSE06": 2.58, "DD-r²SCAN": 3.04, "HISS": 3.37, "r²SCAN": 1.69}, "doubts_on_the_cross_section": "With the coupling at Ti_Zr(0) instead, HSE06 gives 7e-16 cm². A value over 1.4e-14 cm² passes what s-wave scattering allows at 300 K, so it only shows that the capture is very fast.", "direct_multiphonon_cross_section_at_300_K_cm²": {"HSE06": 1.7e-14, "DD-r²SCAN": 1.2e-15, "HISS": 5.9e-16, "r²SCAN": 5.4e-14}, "its_range_among_the_hybrids_in_decades": 1.5, "in_HSE06": {"coupling_eV_per_u½Å": 0.083, "coupling_taken_at": "Ti_Zr(-1)", "Sommerfeld_factor_at_300_K": 1.0, "coefficient_at_300_K_cm³_per_s": 1.1e-07, "cross_section_cm²": {"150 K": 2e-14, "450 K": 1.7e-14}, "its_activation_energy_near_300_K_eV": 0.0}}, "hole_capture": {"reaction": "Ti_Zr(-1) + h⁺ → Ti_Zr(0)", "centre": "attractive", "energy_released_eV": {"HSE06": 3.73, "DD-r²SCAN": 4.01, "HISS": 3.89, "r²SCAN": 3.34}, "barrier_on_the_curves_eV": {"DD-r²SCAN": "over 2.5"}, "Marcus's_barrier_eV": {"HSE06": 1.74, "DD-r²SCAN": 2.02, "HISS": 1.61, "r²SCAN": 1.83}, "emitted_light_eV": {"HSE06": 2.71, "DD-r²SCAN": 2.97, "HISS": 2.77, "r²SCAN": 2.47}, "its_width_at_0_K_eV": {"HSE06": 0.56, "DD-r²SCAN": 0.57, "HISS": 0.6, "r²SCAN": 0.54}, "absorbed_light_that_frees_the_carrier_eV": {"HSE06": 4.79, "DD-r²SCAN": 5.1, "HISS": 5.09}, "doubts_on_the_cross_section": "In HSE06 the capture releases over three times its relaxation energy, where one vibration gives far too little, and other routes usually take over. An attractive centre often captures much faster through its hydrogen-like states.", "direct_multiphonon_cross_section_at_300_K_cm²": {"HSE06": "under 1e-24", "DD-r²SCAN": "under 1e-24", "HISS": "under 1e-24", "r²SCAN": "under 1e-24"}, "in_HSE06": {"coupling_eV_per_u½Å": 0.0, "coupling_taken_at": "Ti_Zr(0)", "Sommerfeld_factor_at_300_K": 13.0}}, "agreement_between_methods": {"the_level_lies": {"in the gap's upper half": "HSE06, DD-r²SCAN, HISS and r²SCAN"}, "the_lower_barrier_on_the_curves_is": {"the electron's": "HSE06, DD-r²SCAN, HISS and r²SCAN"}, "the_electron's_capture_is": {"inverted": "HSE06, DD-r²SCAN and HISS", "not inverted": "r²SCAN"}, "the_hole's_capture_is": {"inverted": "HSE06, DD-r²SCAN, HISS and r²SCAN"}, "range_of_λ_among_the_hybrids_as_percent_of_its_mean": 11}, "atoms_in_HSE06": {"orbital_that_takes_the_carrier": "By Löwdin's projections at x = 0.5 and one k-point, which can make like atoms differ, it has 84% on Ti1 (mostly d), and 0% on the half of the atoms that is furthest from the defect.", "bonds_and_near_distances_that_change_most_Å_from_0_to_-1": ["O1–Ti1 1.847 → 2.024", "Zr2–O5 2.352 → 2.229", "Zr1–O1 2.157 → 2.047", "O2–Ti1 1.907 → 2.011", "O7–Ti1 2.392 → 2.290", "O5–Ti1 2.124 → 2.225"], "columns": "atom | place at x = 0, in Å from the defect's middle | move to x = 1, in Å | moments at x = 0 and 1, in μB | Bader charges likewise", "nearest_atoms": ["Ti1 | 0.00 0.00 0.00 | -0.07 0.05 0.03 | 0.00 0.88 | 2.42 2.10", "O1 | 1.03 -1.35 -0.73 | 0.01 -0.10 -0.02 | 0.00 0.01 | -1.26 -1.33", "O2 | 1.51 1.14 0.26 | 0.04 0.07 0.03 | 0.00 0.01 | -1.28 -1.32", "O3 | 0.64 -0.60 1.79 | 0.03 -0.04 0.06 | 0.00 0.01 | -1.29 -1.32", "O4 | -1.60 -1.02 0.90 | -0.06 -0.04 0.06 | 0.00 0.01 | -1.37 -1.39", "O5 | -0.76 1.45 -1.36 | -0.02 0.11 -0.09 | 0.00 0.01 | -1.37 -1.38", "O6 | -1.26 -1.04 -1.71 | -0.03 0.01 0.01 | 0.00 0.01 | -1.36 -1.38", "O7 | -1.23 1.64 1.23 | 0.00 -0.01 -0.02 | 0.00 0.01 | -1.37 -1.38", "Zr1 | 2.79 -2.56 -0.44 | -0.04 0.02 -0.01 | 0.00 0.00 | 2.73 2.72", "Zr2 | 0.32 3.09 -2.65 | -0.01 0.00 0.00 | 0.00 0.00 | 2.73 2.73"]}, "curves_in_HSE06": {"columns": "x | Q in u½Å | the cell's energy in eV above its own minimum, of Ti_Zr(0) | of Ti_Zr(-1). Brackets mark a point that the curve leaves out, as one charge's electrons are changing their state there or before it, and a dash one that wasn't obtained.", "points": ["-1.56 | -2.43 | 2.632 | –", "-1.19 | -1.85 | 1.427 | –", "-0.81 | -1.26 | 0.624 | (2.228)", "-0.42 | -0.65 | 0.156 | 1.612", "0.00 | 0.00 | 0.000 | 0.792", "0.25 | 0.39 | 0.051 | 0.440", "0.50 | 0.78 | 0.196 | 0.193", "0.75 | 1.17 | 0.429 | 0.048", "1.00 | 1.56 | 0.744 | 0.000", "1.43 | 2.22 | 1.456 | 0.135", "1.90 | 2.96 | 2.496 | 0.595", "2.39 | 3.72 | 3.828 | 1.399", "2.91 | 4.52 | 5.514 | 2.604"]}, "host_crystal": {"primitive_cell_Å": ["5.1534 0.0000 -0.0098", "0.0000 5.2249 0.0000", "-0.8617 0.0000 5.2606"], "supercell_matrix": [[-1, -2, -1], [1, -2, 1], [-2, 1, 1]], "nearest_image_Å": 12.5, "means_over_directions_in_r²SCAN": {"optical_permittivity": 4.86, "static_permittivity": 20.1, "mean_longitudinal_optical_phonon_meV": 87}, "masses_of_one_band_and_valley_in_HSE06": {"electron": {"density_of_states": 3.1, "harmonic_mean": 1.4}, "hole": {"density_of_states": 3.3, "harmonic_mean": 2.6}}}, "run_times": ["HSE06 relaxation and search for lower electronic states in our DFT code, 3 runs (144 atoms): 23 to 44 s each on one H100.", "HSE06 in our DFT code: both charges' relaxations, the points of both curves, and the searches for lower electronic states (144 atoms): 199 s on one H100.", "HSE06 relaxation of the perfect supercell, and band edges in the primitive cell, in our DFT code (144 atoms): 16 s on one H200.", "HSE06 electron–phonon couplings with the band edges in our DFT code (144 atoms): 139 s on one H100.", "DD-r²SCAN in our DFT code: both charges' relaxations, the points of both curves, and the searches for lower electronic states (144 atoms): 250 s on one H100.", "DD-r²SCAN relaxation of the perfect supercell, and band edges in the primitive cell, in our DFT code (144 atoms): 24 s on one H200.", "HISS in our DFT code: both charges' relaxations, the points of both curves, and the searches for lower electronic states (144 atoms): 266 s on one H100.", "HISS relaxation of the perfect supercell, and band edges in the primitive cell, in our DFT code (144 atoms): 33 s on one H200.", "r²SCAN in our DFT code: both charges' relaxations, the points of both curves, and the searches for lower electronic states (144 atoms): 824 s on 32 vCPUs (AMD EPYC 9755).", "r²SCAN relaxation of the perfect supercell, and band edges in the primitive cell, in our DFT code (144 atoms): 12 s on 32 vCPUs (AMD EPYC)."]}